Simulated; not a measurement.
{"formula": "Ag2PO4", "space_group": "I4/mmm", "property": "phonon spectrum", "method": {"name": "harmonic phonons by finite displacements in r²SCAN", "program": "The DFT code for the forces and phonopy 4.13 for the interpolation, with our own scripts for the force constants and sums", "known_error": "In our tests on crystals that r²SCAN makes magnetic metals, the highest optical frequency at Γ, without any longitudinal shift, was typically 4% from the measured one and at worst 19% (12 crystals), but it gave a stable ferromagnet (hcp Co) a large imaginary mode in two programs."}, "notes": ["The force constants are from frozen waves at 4 distinct wavevectors, on a superlattice that is at least 13 Å across. The softest waves were calculated again with more k-points. One further wave was calculated apart, and the interpolation doesn't use it.", "The electrons are smeared by 0.15 eV, which weakens any anomaly that comes from the Fermi surface.", "The sums over the modes are given whether or not the crystal survives to each temperature, and leave out anharmonicity, thermal expansion, the electrons' part and the spins' part.", "The k-points can move a metal's low modes far: in our tests a denser mesh raised one by half in one metal, and made a large imaginary one real in another.", "The spectrum is that of this magnetic state, and weak moments that the real metal lacks could hide an instability.", "An instability that the Fermi surface causes between the calculated wavevectors could be missed, as could a weak one to a uniform strain.", "The Debye temperature is that of a Debye spectrum with the same mean frequency, and can lie far from the usual one, which rests on the sound waves.", "Wavevectors q are in the reciprocal axes of the conventional cell.", "The remaining notes are on the crystal's structure and ground state.", "Without a U, r²SCAN can turn an insulating oxide or halide with moments into a metal.", "r²SCAN can give a metal moments that are too large, or that the real one lacks, and can choose the wrong order."], "caution": "Some of these results are doubtful; see the notes after them.", "values": {"has_imaginary_modes": false, "highest_frequency_cm-1": 998, "optical_frequencies_at_gamma_cm-1": [16, 16, 47, 56, 63, 83, 83, 87, 87, 90, 120, 148, 148, 233, 252, 252, 290, 290, 292, 293, 302, 340, 389, 429, 462, 480, 491, 539, 539, 554, 554, 934, 947, 963, 967, 969, 969, 998, 998], "frequencies_at_zone_boundary_cm-1": {"q = (1/2, 1/2, 0)": [25, 36, 40, 41, 47, 48, 62, 82, 82, 106, 110, 119, 123, 131, 139, 156, 158, 164, 174, 187, 257, 262, 291, 299, 350, 389, 455, 471, 479, 494, 533, 556, 557, 557, 918, 938, 947, 948, 959, 989, 996, 998], "q = (1/2, 0, 1/2)": [28, 37, 40, 41, 58, 63, 67, 75, 78, 84, 118, 122, 133, 140, 146, 148, 157, 160, 177, 193, 265, 267, 280, 291, 373, 374, 462, 463, 487, 487, 551, 551, 551, 552, 936, 941, 944, 945, 969, 985, 994, 994], "q = (0, 0, 1)": [42, 56, 56, 58, 58, 85, 104, 105, 105, 110, 118, 118, 134, 139, 147, 147, 157, 157, 166, 168, 169, 169, 184, 224, 360, 392, 479, 479, 480, 498, 548, 548, 556, 556, 902, 941, 949, 953, 957, 957, 991, 991]}, "dispersion_cm-1": {"(ζ, 0, 0)": {"ζ = 0": [0, 0, 0, 16, 16, 47, 56, 63, 83, 83, 87, 87, 90, 120, 148, 148, 233, 252, 252, 290, 290, 292, 293, 302, 340, 389, 429, 462, 480, 491, 539, 539, 554, 554, 934, 947, 963, 967, 969, 969, 998, 998], "ζ = 1/2": [25, 42, 46, 53, 56, 60, 67, 69, 83, 88, 92, 105, 107, 124, 149, 164, 200, 205, 213, 241, 242, 245, 258, 268, 351, 391, 458, 470, 479, 494, 545, 545, 557, 557, 924, 938, 945, 957, 965, 981, 994, 995], "ζ = 1": [42, 56, 56, 58, 58, 85, 104, 105, 105, 110, 118, 118, 134, 139, 147, 147, 157, 157, 166, 168, 169, 169, 184, 224, 360, 392, 479, 479, 480, 498, 548, 548, 556, 556, 902, 941, 949, 953, 957, 957, 991, 991]}, "(ζ, ζ, 0)": {"ζ = 0": [0, 0, 0, 16, 16, 47, 56, 63, 83, 83, 87, 87, 90, 120, 148, 148, 233, 252, 252, 290, 290, 292, 293, 302, 340, 389, 429, 462, 480, 491, 539, 539, 554, 554, 934, 947, 963, 967, 969, 969, 998, 998], "ζ = 1/4*": [14, 29, 32, 37, 45, 48, 54, 66, 81, 85, 96, 97, 98, 113, 150, 155, 207, 211, 244, 252, 256, 271, 292, 298, 345, 390, 442, 467, 479, 492, 537, 549, 556, 556, 935, 936, 945, 961, 961, 989, 994, 998], "ζ = 1/2": [25, 36, 40, 41, 47, 48, 62, 82, 82, 106, 110, 119, 123, 131, 139, 156, 158, 164, 174, 187, 257, 262, 291, 299, 350, 389, 455, 471, 479, 494, 533, 556, 557, 557, 918, 938, 947, 948, 959, 989, 996, 998]}, "(0, 0, ζ)": {"ζ = 0": [0, 0, 0, 16, 16, 47, 56, 63, 83, 83, 87, 87, 90, 120, 148, 148, 233, 252, 252, 290, 290, 292, 293, 302, 340, 389, 429, 462, 480, 491, 539, 539, 554, 554, 934, 947, 963, 967, 969, 969, 998, 998], "ζ = 1/2*": [21, 21, 41, 41, 44, 70, 73, 78, 83, 83, 99, 102, 102, 133, 148, 148, 213, 213, 231, 231, 241, 242, 245, 245, 374, 375, 460, 474, 485, 489, 549, 549, 551, 551, 929, 937, 952, 968, 968, 968, 993, 993], "ζ = 1": [42, 56, 56, 58, 58, 85, 104, 105, 105, 110, 118, 118, 134, 139, 147, 147, 157, 157, 166, 168, 169, 169, 184, 224, 360, 392, 479, 479, 480, 498, 548, 548, 556, 556, 902, 941, 949, 953, 957, 957, 991, 991]}}, "density_of_states": {"bin_width_cm-1": 50, "percent_of_modes": [10, 16, 10, 8, 6, 7, 0, 4, 0, 9, 4, 6, 0, 0, 0, 0, 0, 0, 7, 12]}, "mean_frequency_cm-1": 374, "mean_frequency_by_element_cm-1": {"Ag": 104, "P": 585, "O": 456}, "debye_temperature_of_the_mean_frequency_K": 717, "widest_gap_cm-1": 338, "branch_groups": [{"branches": 24, "range_cm-1": [0, 302], "kinetic_energy_percent": {"Ag": 50, "O": 43}}, {"branches": 2, "range_cm-1": [340, 392], "kinetic_energy_percent": {"O": 98}}, {"branches": 4, "range_cm-1": [429, 498], "kinetic_energy_percent": {"O": 81, "P": 18}}, {"branches": 4, "range_cm-1": [533, 564], "kinetic_energy_percent": {"O": 71, "P": 28}}, {"branches": 8, "range_cm-1": [902, 998], "kinetic_energy_percent": {"O": 71, "P": 29}}], "zero_point_energy_meV_per_atom": 69.5, "vibrational_free_energy_meV_per_atom": {"50 K": 69, "100 K": 64, "200 K": 48, "298 K": 25, "600 K": -83, "1000 K": -280}, "vibrational_entropy_J_per_K_mol_atoms": {"50 K": 4.8, "100 K": 10.7, "200 K": 19.8, "298 K": 26.6, "600 K": 41.1, "1000 K": 53.0}, "isochoric_heat_capacity_J_per_K_mol_atoms": {"50 K": 6.4, "100 K": 10.7, "200 K": 15.6, "298 K": 18.5, "600 K": 22.5, "1000 K": 24.0}, "isochoric_specific_heat_at_298_K_J_per_g_K": 0.416, "mean_on_site_force_constant_N_per_m": {"Ag": 107, "P": 842, "O": 291}, "rms_displacement_along_one_axis_at_298_K_Å": null, "rms_displacement_along_one_axis_at_0_K_Å": null, "rms_displacement_by_axis_at_298_K_Å": null}, "structure": {"cell": {"a": 7.297, "c": 8.998}, "sites": [["Ag", "8h", 0.2112, 0.2112, 0], ["P", "4d", 0, 0.5, 0.25], ["O", "16n", 0, 0.323, 0.1566]], "relaxed_in": "r²SCAN", "starting_structure": "a calculated one from the Alexandria database"}, "ground_state": {"method": "r²SCAN", "program": "dft", "energy_above_hull_meV_per_atom": 114, "magnetic_order": "ferromagnetic", "kind_of_order_is_decided_in_this_method": false}, "notes_on_the_results": {"notes": ["No mode is imaginary at the wavevectors that were calculated. Between them the interpolation dips to 31i cm⁻¹ in a few modes, which is probably its own error. Calculated directly at q = (1/2, 0, 0), where it gave 29i, the lowest mode is 25 cm⁻¹. At its other dips, calculated directly, the lowest mode is 15 cm⁻¹ at q = (1/4, 1/8, 1/8).", "The zone's boundary is listed only where a wave doubles the cell. The softest mode there has 59% of its kinetic energy on Ag, 28% on O and 13% on P, and moves the atoms mostly perpendicular to c.", "The displacements are unsettled and may be far off, and the sums at 50 to 200 K are less sure than the rest, since they rest on the longest waves, which the interpolation makes too soft.", "It's calculated as a metal, without LO–TO splitting, so if the real crystal has a gap, the top of each band of modes may be too low.", "The forces are those of its calculated ferromagnetic order at 0 K.", "The dispersion's lines are in the reciprocal axes of the conventional cell, and run from Γ up to the wave that doubles the primitive cell. A point with * is interpolated, which is least sure for the lowest branches, and can make a real mode imaginary. Here the interpolation may well make the lowest modes too soft.", "The remaining notes are on the crystal's structure and ground state.", "The crystal lies 114 meV per atom above another structure of this formula, one built by analogy with a form of Ag₂SO₄, in space group Fddd.", "The magnetic order is undecided, since the lowest states are too close to rank with confidence."]}, "run_times": {"this_property": ["r²SCAN single point, 3 runs (14 atoms, spin-polarised): from 24 s (6×6×6 k-mesh) to 70 s (192 k-points) on 4 vCPUs (AMD EPYC), summing to 2.0 min.", "r²SCAN single point, 77 runs (spin-polarised): from 18 s (14 atoms, 8×8×8 k-mesh) to 29 min (112 atoms, 24 k-points) on 16 vCPUs, summing to 7.7 h.", "phonopy, phonon spectrum and thermal properties from given force constants (14 atoms): 3 s on 4 vCPUs (AMD EPYC).", "phonopy, phonon density of states from given force constants (14 atoms): 3 s on 4 vCPUs (AMD EPYC).", "phonopy, phonon dispersion from given force constants (14 atoms): 3 s on 4 vCPUs (AMD EPYC).", "Together these used 123 vCPU-hours."]}}